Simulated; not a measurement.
{"formula": "TlSnAsTe3", "space_group": "P2_1/m", "property": "Bader charges", "method": {"name": "r²SCAN+rVV10, with Bader's analysis of the density", "program": "our DFT code", "known_error": "In our tests on over 100 crystals, our DFT code's and VASP's mean charges of an element differed by 0.01 e in the median, and by about 0.3 e at most, in perchlorates, where our DFT code's match a calculation with all the electrons."}, "notes": ["Sites are numbered by element in the order of the structure's list, and are given only where an element's atoms differ by 0.05 e or more.", "A Bader charge is not an oxidation state: in a salt it's usually smaller, and in an alloy it also counts how the atoms share the space.", "Our own script averages the atoms' charges, and gives any maximum of the density on a bond between two like atoms of a non-metal or metalloid to those atoms.", "Electrons between the atoms, as in an electride, count as an atom's unless the density has a maximum there.", "The values leave out spin–orbit coupling."], "structure": {"cell": {"a": 8.533, "b": 4.305, "c": 11.272, "beta": 105.37}, "sites": [["Tl", "2e", 0.2255, 0.25, 0.2913], ["Sn", "2e", 0.6253, 0.25, 0.149], ["As", "2e", 0.139, 0.25, 0.5645], ["Te", "2e", 0.0977, 0.25, 0.7846], ["Te", "2e", 0.6379, 0.25, 0.8837], ["Te", "2e", 0.6597, 0.25, 0.433]], "relaxed_in": "r²SCAN+rVV10", "starting_structure": "a calculated one from the Alexandria database"}, "values": {"mean_charges_e": {"Tl": 0.45, "Sn": 0.74, "As": 0.03, "Te": -0.41}, "charges_of_unlike_sites_e": {"Te1": -0.34, "Te2": -0.65, "Te3": -0.23}, "mean_basin_volumes_Å3": {"Tl": 30.7, "Sn": 23.6, "As": 23.7, "Te": 39.8}}, "ground_state": {"method": "r²SCAN+rVV10", "program": "our DFT code", "energy_above_hull_meV_per_atom": 58, "magnetic_order": "none"}, "run_times": {"this_property": ["Our DFT code, r²SCAN+rVV10 single point with Bader charges (12 atoms, 240 k-points): 18 s on 16 vCPUs (Intel Xeon)."]}}